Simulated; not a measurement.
{"formula": "SrCu2Ga2Al", "space_group": "Cmcm", "property": "orbital make-up of the electronic states", "method": {"name": "r²SCAN, with Löwdin's projections of the states", "program": "our DFT code", "known_error": "In our tests on 61 crystals, our DFT code and VASP agreed within 0.05 eV on a centre and 1 point on a share nine times in ten, but another choice of orbitals often changes a share by 10 to 60% of itself, and typically moves a centre by 0.1 eV, or by 0.3 for an early metal's d and 0.7 for a metal's p."}, "notes": ["Our DFT code projects the states on free atoms' orbitals, made orthogonal by Löwdin's method, and our own script averages over energy, so counts and shares are approximate.", "A shell's centre is the mean energy of the middle 80% of its filled states, over all its element's atoms, and its marks are the means around their 10% and 90% points. Its count includes its share of the bonds, so a formally empty shell has one too.", "Energies are from the Fermi level, and states are counted down to −12 eV, or −17 for Ga 4s, Ga 4p and Al 3p. A shell may have gaps between its marks, so its centre is a mean and needn't be a level. Weight in a distant band can pull a mark far out, and the centre too.", "Densities of states are of both spins, and are converged to about 5%, except beside narrow peaks and in dips. Those at the Fermi level are averaged over about 0.1 eV, so beside a steep edge they take in its tail.", "The rest of the states lies in shells that aren't named, such as most elements' outer s, or in no orbital, as between the atoms. Most metals' empty p shells aren't projected on, so their neighbours' counts and shares take in part of that weight.", "The empty d shell of Sr is projected on for the shares, and not for the counts.", "The d shell of Sr is wide enough to take in part of the neighbours' states, so its weight at the Fermi level can be too high."], "values": {"filled_shells": {"Cu 3d": {"electrons_per_atom": 9.7, "centre_eV": -3.7, "lower_mark_eV": -4.7, "upper_mark_eV": -2.7}, "Ga 4s": {"electrons_per_atom": 1.2, "centre_eV": -6.76, "lower_mark_eV": -9.4, "upper_mark_eV": -2.3}, "Ga 4p": {"electrons_per_atom": 2.7, "centre_eV": -3.02, "lower_mark_eV": -7.1, "upper_mark_eV": -0.7}, "Al 3p": {"electrons_per_atom": 2.6, "centre_eV": -3.57, "lower_mark_eV": -7.8, "upper_mark_eV": -0.8}}, "states_at_the_fermi_level_per_eV_per_atom": 0.2, "mean_states_per_eV_per_atom_in_ranges_from_the_fermi_level": {"−1.5 to 0 eV": 0.36, "−0.3 to 0 eV": 0.21, "0 to 0.3 eV": 0.2, "0 to 1.5 eV": 0.29}, "shares_at_the_fermi_level_percent": {"Ga 4p": 42, "Sr 4d": 25, "Cu 3d": 11, "Al 3p": 10, "Ga 4s": 3, "the rest": 9}, "states_at_the_fermi_level_per_eV_per_atom_of_its_element": {"Sr 4d": 0.29, "Cu 3d": 0.064, "Ga 4s": 0.019, "Ga 4p": 0.25, "Al 3p": 0.12}}, "structure": {"cell": {"a": 10.387, "b": 8.093, "c": 5.122}, "sites": [["Sr", "4c", 0, 0.1612, 0.25], ["Cu", "8e", 0.2963, 0, 0], ["Ga", "8g", 0.1916, 0.7767, 0.25], ["Al", "4c", 0, 0.57, 0.25]], "relaxed_in": "r²SCAN", "starting_structure": "a calculated one from the Open Quantum Materials Database"}, "ground_state": {"method": "r²SCAN", "program": "our DFT code", "energy_above_hull_meV_per_atom": 46, "magnetic_order": "none"}, "notes_on_the_results": {"notes": ["Within 1.5 eV of the Fermi level the density of states, per eV and atom and averaged over about 0.1 eV, is highest (0.50) at the lower end of that range. Within 1.5 eV of the Fermi level it is lowest (0.19) at +0.70 eV."]}, "run_times": {"this_property": ["Our DFT code, r²SCAN single point with density of states, 2 runs (12 atoms, 252 k-points, 1,573-point k-mesh for the density of states): 33 to 36 s each on 16 vCPUs (AMD EPYC).", "Of these, the runs added for the analysis of the shells (methods run: r²SCAN) used 8.8 vCPU-minutes.", "Of these, the runs added for the analysis of the Fermi level (methods run: r²SCAN) used 9.6 vCPU-minutes.", "A calculation may also rest on runs that weren't added for it."]}}